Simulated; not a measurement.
{"formula": "Cs6AlAs3", "space_group": "P2_1/m", "property": "electric field gradients and quadrupole couplings", "method": {"name": "r²SCAN+rVV10", "program": "dft", "known_error": "In our tests on 74 crystals, 83 quadrupole couplings of various elements lay typically 10% from the measured ones, and within 25% four times in five, though small ones can be far off."}, "notes": ["The gradients are for atoms at rest. Vzz is the tensor's principal value of largest size. A coupling is the size of eQVzz/h, for the isotope's tabulated quadrupole moment Q (Stone, IAEA, INDC(NDS)-0833, 2021). A site's number counts its element's sites in the structure's order.", "The remaining notes are on the crystal's structure and ground state.", "The gap in r²SCAN+rVV10 is typically 20 to 30% too narrow, by our tests."], "caution": "Some of these results are doubtful; see the notes after them.", "values": {"sites": {"Cs1": {"Vzz_1e21_V_per_m2": 4.26, "asymmetry": 0.73, "isotope": "133Cs", "quadrupole_coupling_size_MHz": 0.353, "highest_NQR_line_MHz": 0.071}, "Cs2": {"Vzz_1e21_V_per_m2": -3.54, "asymmetry": 0.92, "isotope": "133Cs", "quadrupole_coupling_size_MHz": 0.294, "highest_NQR_line_MHz": 0.057}, "Cs3": {"Vzz_1e21_V_per_m2": 5.06, "asymmetry": 0.37, "isotope": "133Cs", "quadrupole_coupling_size_MHz": 0.42, "highest_NQR_line_MHz": 0.089}, "Cs4": {"Vzz_1e21_V_per_m2": 12.8, "asymmetry": 0.79, "isotope": "133Cs", "quadrupole_coupling_size_MHz": 1.06, "highest_NQR_line_MHz": 0.212}, "Cs5": {"Vzz_1e21_V_per_m2": -8.56, "asymmetry": 0.16, "isotope": "133Cs", "quadrupole_coupling_size_MHz": 0.71, "highest_NQR_line_MHz": 0.152}, "Cs6": {"Vzz_1e21_V_per_m2": 11.6, "asymmetry": 0.44, "isotope": "133Cs", "quadrupole_coupling_size_MHz": 0.964, "highest_NQR_line_MHz": 0.202}, "Al": {"Vzz_1e21_V_per_m2": 4.73, "asymmetry": 0.12, "isotope": "27Al", "quadrupole_coupling_size_MHz": 16.8, "highest_NQR_line_MHz": 5.01}, "As1": {"Vzz_1e21_V_per_m2": -8.27, "asymmetry": 0.2, "Vzz_axis": "along c", "isotope": "75As", "quadrupole_coupling_size_MHz": 62.2, "highest_NQR_line_MHz": 31.3}, "As2": {"Vzz_1e21_V_per_m2": -6.57, "asymmetry": 0.68, "Vzz_axis": "at 82° to its shortest bond (to Al)", "isotope": "75As", "quadrupole_coupling_size_MHz": 49.4, "highest_NQR_line_MHz": 26.5}, "As3": {"Vzz_1e21_V_per_m2": -8.65, "asymmetry": 0.42, "Vzz_axis": "at 89° to its shortest bond (to Al)", "isotope": "75As", "quadrupole_coupling_size_MHz": 65.0, "highest_NQR_line_MHz": 33.5}}}, "structure": {"cell": {"a": 10.245, "b": 6.253, "c": 11.94, "beta": 101.23}, "sites": [["Cs", "2e", 0.042, 0.25, 0.077], ["Cs", "2e", 0.0549, 0.25, 0.4491], ["Cs", "2e", 0.3696, 0.25, 0.983], ["Cs", "2e", 0.3864, 0.25, 0.3238], ["Cs", "2e", 0.4009, 0.25, 0.6356], ["Cs", "2e", 0.7476, 0.25, 0.2183], ["Al", "2e", 0.8272, 0.25, 0.7222], ["As", "2e", 0.0682, 0.25, 0.7677], ["As", "2e", 0.695, 0.25, 0.8743], ["As", "2e", 0.7144, 0.25, 0.5235]], "relaxed_in": "r²SCAN+rVV10", "starting_structure": "a guess, made by putting other elements into another crystal's structure, and relaxing or resizing it with learned potentials"}, "ground_state": {"method": "r²SCAN+rVV10", "program": "dft", "energy_above_hull_meV_per_atom": 0, "magnetic_order": "none"}, "notes_on_the_results": {"notes": ["By Löwdin's projections, As1's p orbital along the axis of Vzz holds 1.39 electrons, and the two across it 1.25 each on average; As2's p orbital along the axis of Vzz holds 1.38 electrons, and the two across it 1.27 each on average; As3's p orbital along the axis of Vzz holds 1.39 electrons, and the two across it 1.25 each on average. These counts move charge from anions to cations, so they compare only between sites with like neighbours, and to about 0.03 electron. In our tests an imbalance of under 0.2 electron followed the gradient poorly.", "Where the asymmetry is near 1, Vzz's sign and axis say little."]}, "run_times": {"this_property": ["r²SCAN+rVV10 single point with electric field gradients (20 atoms, 54 k-points): 27 s on 16 vCPUs (Intel Xeon).", "r²SCAN+rVV10 single point (20 atoms, 54 k-points): 38 s on 16 vCPUs (Intel Xeon).", "Together these used 17 vCPU-minutes."]}}